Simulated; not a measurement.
{"material": "Cu₂Sb on ZnO(000-1)", "family": "contacts to zinc oxide and gallium oxide", "design": {"semiconductor": "ZnO", "face": "(000-1)", "contact": "Cu2Sb"}, "name": "Cu₂Sb on ZnO(000-1)", "semiconductor": "ZnO", "semiconductor_face": "(000-1)", "contact": "Cu2Sb", "contact_structure": "relaxed from COD 9008317", "contact_space_group": "P4/nmm", "spin": "none, so any magnetic order is left out", "terminating_element": null, "segregated_element": null, "method": "Periodic cells of alternating semiconductor and contact, each with two interfaces and its own orientation of the contact, which takes the strain. The learned potential PET-MAD chose each cell's endings and arrangement. Our DFT code then relaxed all but the semiconductor's middle in r²SCAN (PAW, 480 eV). A barrier joins r²SCAN's Fermi level to the bulk's HSE06 band edges through the electrostatic potential in that middle, with spin–orbit coupling in the valence edge. It is the named face's, and the interface energy is the mean of that face's and the opposite one's. The interface energy is against the bulk semiconductor and the strained contact, whose strain energy is the learned potential's, at the chemical potentials given, which are in the middle of any range that is left free, and against the pure element for any added atoms. That with no reservoir has each cell at the potentials that favour it least, of those that the two crystals allow. A relaxation has settled once its forces are under 0.12 eV/Å and the next step promises under 0.03 eV, or once they are under 0.35 eV/Å and two steps have gained under 0.03 eV.", "check_against_measurements": {"summary": "This method failed its comparison with measurements on such contacts. Against published electron barriers of 28 contacts on ZnO and β-Ga₂O₃, it was 0.57 eV off (root mean square), and 0.28 eV too low on average. The difference between two contacts was 0.75 eV off, which is worse than the 0.25 eV of predicting none, as it makes barriers vary with the metal far more than measured ones do. Compounds and interface energies are unchecked. That comparison came before the search was made to favour stoichiometric faces, and a rerun of most of its cases was still worse than predicting none. The calculated gaps of ZnO and β-Ga₂O₃ are only 2.50 and 4.19 eV, against a measured 3.35 (as quoted in Allen's thesis, University of Canterbury, 2008) and 4.88 (as quoted by Mock et al., Physical Review B 96, 245205, 2017), so hole barriers are probably too low. So these values are this method's, and aren't known to be a real contact's.", "properties": {}}, "notes": ["with one cell, the barrier is that of the arrangement found, and another search could give a different one", "on this polar face the barrier is rough, as the potential's slope in the semiconductor's middle is followed in a straight line to the face", "every interface is clean and at 0 K; the search lets the outer 3 to 4 Å of each crystal mix, which for a reactive metal can take up most or all of the contact, as that may be only 11 Å thick", "the search is short and can miss the lowest arrangement, and the barriers have no image lowering or band bending", "the k-mesh is shifted to leave out the zone's centre, so states at a band's very edge aren't sampled; a negative barrier means that the Fermi level lies in the band, and its size is rough", "VASP supplied the band edges' small steps from the k-mesh to the true extrema, and the spin–orbit shift", "in choosing the cells, any more or less O than a stoichiometric face has was priced at whichever end of the semiconductor's range of chemical potentials favours it least", "the search could add or remove outer atoms, so the element that meets the contact needn't be the one that usually ends this face"], "electron_barrier_eV": 0.38, "hole_barrier_eV": 2.12, "hse06_band_gap_eV": 2.5, "interface_energy_J_per_m2": 0.89, "interface_energy_with_no_reservoir_J_per_m2": 0.89, "values_are": "means over the cells", "cells_without_a_result": 0, "barrier_standard_error_eV": 0.27, "barrier_standard_error_is": "from the 0.27 eV by which such a contact's cells usually scatter", "chemical_potentials_against_the_elements_eV": {"Zn": -1.64, "O": -1.64, "Cu": 0.03, "Sb": 0.03}, "cells": [{"contact_face": "(001)", "contact_strains_percent": [-0.9, -4.7], "area_angstrom2": 45.4, "formula": "Cu30O45Sb15Zn45", "electron_barrier_eV": 0.38, "hole_barrier_eV": 2.12, "interface_energy_J_per_m2": 0.89, "rough_electron_barrier_at_the_opposite_face_eV": -0.26, "k_mesh": [6, 4, 1], "largest_force_eV_per_angstrom": 0.056, "relaxation_settled": true, "thickest_mixed_layer_angstrom": 0.0, "contact_atoms": 45, "contact_atoms_over_3.6_angstrom_from_the_semiconductors": 36, "structure_from_the_learned_potential": {"lattice_angstrom": [[4.858, 2.805, 0.0], [-6.478, 5.61, 0.0], [-0.504, 1.355, 40.007]], "species": ["Cu", "Cu", "Cu", "Cu", "Cu", "Cu", "Cu", "Sb", "Sb", "Sb", "Zn", "Zn", "Zn", "O", "Zn", "Zn", "O", "O", "O", "O", "Zn", "Zn", "Zn", "Zn", "Zn", "O", "O", "O", "O", "O", "Zn", "Zn", "Zn", "Zn", "Zn", "O", "O", "O", "O", "O", "Zn", "Zn", "Zn", "Zn", "Zn", "O", "O", "O", "O", "O", "Zn", "Zn", "Zn", "Zn", "Zn", "O", "O", "O", "O", "O", "Zn", "Zn", "Zn", "Zn", "Zn", "O", "O", "O", "O", "O", "Zn", "Zn", "Zn", "Zn", "Zn", "O", "O", "O", "O", "O", "Zn", "Zn", "Zn", "Zn", "Zn", "O", "O", "O", "O", "O", "Zn", "Zn", "Zn", "Zn", "Zn", "O", "O", "O", "O", "O", "Cu", "Cu", "Cu", "Cu", "Cu", "Cu", "Cu", "Cu", "Sb", "Sb", "Sb", "Sb", "Sb", "Sb", "Cu", "Cu", "Cu", "Cu", "Cu", "Cu", "Cu", "Cu", "Cu", "Cu", "Cu", "Cu", "Sb", "Sb", "Sb", "Sb", "Sb", "Sb", "Cu", "Cu", "Cu"], "cartesian_positions_angstrom": [[-4.313, 5.195, -15.069], [-5.661, 7.532, -15.062], [-2.005, 6.516, -15.082], [-3.357, 8.877, -15.077], [-0.595, 4.22, -15.085], [1.828, 5.614, -15.081], [-1.42, 8.435, -13.444], [-3.797, 7.035, -13.177], [-0.068, 6.104, -13.354], [-1.13, 2.357, -13.339], [-0.018, -0.01, -10.859], [0.011, 5.644, -10.74], [-3.264, 5.657, -10.71], [-1.628, 6.557, -10.112], [1.634, 2.769, -10.58], [-1.594, 2.808, -10.755], [-3.196, 3.777, -10.155], [-4.922, 6.511, -10.054], [0.03, 3.771, -10.134], [3.244, 3.735, -10.11], [-1.623, 6.557, -8.111], [-4.876, 6.528, -8.055], [-3.228, 3.752, -8.129], [3.251, 3.743, -8.1], [0.0, 3.758, -8.107], [-1.614, 2.814, -7.534], [1.617, 2.811, -7.53], [-3.234, 5.612, -7.516], [0.008, 5.628, -7.535], [-1.634, 8.408, -7.483], [-3.236, 5.608, -5.515], [-1.62, 2.81, -5.525], [0.002, 5.614, -5.529], [-0.005, -0.002, -5.491], [1.618, 2.81, -5.522], [1.623, 0.94, -4.922], [-3.239, 3.741, -4.921], [-1.616, 6.541, -4.916], [3.233, 3.747, -4.919], [-0.001, 3.745, -4.925], [1.619, 0.935, -2.929], [-3.239, 3.74, -2.929], [-1.619, 6.545, -2.929], [3.239, 3.74, -2.929], [0.0, 3.74, -2.929], [-3.239, 5.61, -2.296], [-1.619, 2.805, -2.296], [0.0, 5.61, -2.296], [0.0, 0.0, -2.296], [1.619, 2.805, -2.296], [-3.239, 5.61, -0.316], [-1.619, 2.805, -0.316], [0.0, 5.61, -0.316], [0.0, 0.0, -0.316], [1.619, 2.805, -0.316], [1.619, 0.935, 0.316], [-3.239, 3.74, 0.316], [-1.619, 6.545, 0.316], [3.239, 3.74, 0.316], [0.0, 3.74, 0.316], [1.619, 0.935, 2.296], [-3.239, 3.74, 2.296], [-1.619, 6.545, 2.296], [3.239, 3.74, 2.296], [0.0, 3.74, 2.296], [-3.239, 5.61, 2.929], [-1.619, 2.805, 2.929], [0.0, 5.61, 2.929], [0.0, 0.0, 2.929], [1.619, 2.805, 2.929], [-3.244, 5.612, 4.907], [-1.622, 2.796, 4.903], [-0.006, 5.607, 4.903], [0.0, -0.004, 4.901], [1.622, 2.794, 4.907], [1.612, 0.927, 5.555], [-3.24, 3.738, 5.523], [-1.622, 6.546, 5.544], [3.241, 3.732, 5.543], [0.001, 3.734, 5.523], [0.008, 3.729, 7.488], [-3.239, 3.74, 7.488], [3.254, 3.721, 7.513], [-1.623, 6.554, 7.514], [-4.89, 6.519, 7.532], [-1.619, 2.802, 8.116], [0.002, 5.601, 8.117], [1.624, 2.794, 8.129], [-3.242, 5.608, 8.131], [-1.636, 8.397, 8.23], [-1.616, 2.832, 10.069], [0.029, 5.581, 10.071], [1.663, 2.796, 10.087], [-3.223, 5.628, 10.09], [-1.663, 8.376, 10.236], [-3.249, 3.753, 10.704], [0.023, 3.709, 10.706], [-4.86, 6.535, 10.709], [3.21, 3.789, 10.788], [-1.592, 6.473, 10.789], [-1.245, 5.711, 12.564], [2.79, 4.491, 12.57], [0.267, 3.305, 12.585], [-3.558, 4.118, 12.583], [1.61, 0.919, 12.611], [0.784, 5.113, 14.179], [-0.246, 1.396, 14.214], [-3.045, 6.02, 14.226], [-1.645, 3.709, 14.312], [-0.644, 7.468, 14.346], [2.209, 2.76, 14.37], [-2.995, 6.042, 16.87], [0.788, 5.108, 16.832], [-0.288, 1.373, 16.865], [2.126, 2.772, 17.014], [-0.548, 7.448, 16.997], [-1.641, 3.708, 16.996], [-4.886, 6.509, 18.722], [-1.093, 5.579, 18.708], [2.67, 4.647, 18.711], [-2.445, 7.915, 18.713], [-3.534, 4.164, 18.713], [0.244, 3.246, 18.715], [-2.986, 6.041, 20.387], [0.786, 5.109, 20.396], [-0.295, 1.372, 20.401], [2.141, 2.773, 20.58], [-0.562, 7.45, 20.592], [-1.64, 3.708, 20.588], [-2.987, 6.029, 23.038], [0.78, 5.117, 23.042], [-0.288, 1.373, 23.067], [2.139, 2.773, 23.239], [-0.57, 7.461, 23.287], [-1.632, 3.696, 23.29]]}, "structure_relaxed_in_r2scan": {"lattice_angstrom": [[4.858, 2.805, 0.0], [-6.478, 5.61, 0.0], [-0.503, 1.346, 40.022]], "species": ["Cu", "Cu", "Cu", "Cu", "Cu", "Cu", "Cu", "Sb", "Sb", "Sb", "Zn", "Zn", "Zn", "O", "Zn", "Zn", "O", "O", "O", "O", "Zn", "Zn", "Zn", "Zn", "Zn", "O", "O", "O", "O", "O", "Zn", "Zn", "Zn", "Zn", "Zn", "O", "O", "O", "O", "O", "Zn", "Zn", "Zn", "Zn", "Zn", "O", "O", "O", "O", "O", "Zn", "Zn", "Zn", "Zn", "Zn", "O", "O", "O", "O", "O", "Zn", "Zn", "Zn", "Zn", "Zn", "O", "O", "O", "O", "O", "Zn", "Zn", "Zn", "Zn", "Zn", "O", "O", "O", "O", "O", "Zn", "Zn", "Zn", "Zn", "Zn", "O", "O", "O", "O", "O", "Zn", "Zn", "Zn", "Zn", "Zn", "O", "O", "O", "O", "O", "Cu", "Cu", "Cu", "Cu", "Cu", "Cu", "Cu", "Cu", "Sb", "Sb", "Sb", "Sb", "Sb", "Sb", "Cu", "Cu", "Cu", "Cu", "Cu", "Cu", "Cu", "Cu", "Cu", "Cu", "Cu", "Cu", "Sb", "Sb", "Sb", "Sb", "Sb", "Sb", "Cu", "Cu", "Cu"], "cartesian_positions_angstrom": [[-4.321, 5.204, -15.048], [-5.664, 7.538, -15.062], [-2.012, 6.529, -15.073], [-3.357, 8.895, -15.082], [-0.606, 4.23, -15.081], [1.826, 5.632, -15.093], [-1.421, 8.443, -13.442], [-3.8, 7.082, -13.121], [-0.056, 6.086, -13.359], [-1.152, 2.376, -13.349], [-0.02, -0.018, -10.863], [0.012, 5.629, -10.756], [-3.262, 5.647, -10.723], [-1.624, 6.544, -10.106], [1.648, 2.752, -10.701], [-1.587, 2.794, -10.762], [-3.194, 3.766, -10.155], [-4.92, 6.499, -10.054], [0.05, 3.751, -10.146], [3.242, 3.726, -10.101], [-1.621, 6.554, -8.128], [-4.878, 6.529, -8.083], [-3.224, 3.747, -8.151], [3.249, 3.733, -8.123], [0.013, 3.746, -8.143], [-1.608, 2.81, -7.528], [1.62, 2.806, -7.509], [-3.235, 5.605, -7.508], [0.013, 5.618, -7.531], [-1.633, 8.404, -7.471], [-3.235, 5.606, -5.526], [-1.617, 2.808, -5.539], [0.005, 5.61, -5.542], [-0.004, -0.003, -5.5], [1.618, 2.808, -5.526], [1.624, 0.937, -4.908], [-3.237, 3.736, -4.911], [-1.614, 6.536, -4.906], [3.234, 3.748, -4.906], [-0.002, 3.743, -4.912], [1.619, 0.935, -2.929], [-3.239, 3.74, -2.929], [-1.619, 6.545, -2.929], [3.239, 3.74, -2.929], [0.0, 3.74, -2.929], [-3.239, 5.61, -2.296], [-1.619, 2.805, -2.296], [0.0, 5.61, -2.296], [0.0, 0.0, -2.296], [1.619, 2.805, -2.296], [-3.239, 5.61, -0.316], [-1.619, 2.805, -0.316], [0.0, 5.61, -0.316], [0.0, 0.0, -0.316], [1.619, 2.805, -0.316], [1.619, 0.935, 0.316], [-3.239, 3.74, 0.316], [-1.619, 6.545, 0.316], [3.239, 3.74, 0.316], [0.0, 3.74, 0.316], [1.619, 0.935, 2.296], [-3.239, 3.74, 2.296], [-1.619, 6.545, 2.296], [3.239, 3.74, 2.296], [0.0, 3.74, 2.296], [-3.239, 5.61, 2.929], [-1.619, 2.805, 2.929], [0.0, 5.61, 2.929], [0.0, 0.0, 2.929], [1.619, 2.805, 2.929], [-3.243, 5.613, 4.913], [-1.62, 2.796, 4.908], [-0.005, 5.608, 4.908], [0.002, -0.004, 4.904], [1.624, 2.794, 4.912], [1.612, 0.927, 5.549], [-3.239, 3.738, 5.515], [-1.621, 6.546, 5.536], [3.243, 3.732, 5.535], [0.002, 3.734, 5.514], [0.01, 3.73, 7.49], [-3.237, 3.741, 7.491], [3.258, 3.722, 7.516], [-1.622, 6.557, 7.518], [-4.889, 6.519, 7.538], [-1.617, 2.802, 8.102], [0.003, 5.601, 8.102], [1.627, 2.795, 8.113], [-3.24, 5.608, 8.116], [-1.635, 8.398, 8.222], [-1.61, 2.834, 10.07], [0.032, 5.584, 10.072], [1.666, 2.799, 10.086], [-3.222, 5.629, 10.092], [-1.662, 8.378, 10.252], [-3.246, 3.754, 10.678], [0.03, 3.71, 10.68], [-4.858, 6.538, 10.687], [3.21, 3.796, 10.773], [-1.588, 6.471, 10.771], [-1.232, 5.706, 12.561], [2.776, 4.503, 12.568], [0.263, 3.29, 12.575], [-3.55, 4.133, 12.573], [1.619, 0.916, 12.603], [0.785, 5.117, 14.167], [-0.25, 1.402, 14.213], [-3.028, 6.018, 14.23], [-1.641, 3.711, 14.304], [-0.629, 7.481, 14.329], [2.203, 2.744, 14.352], [-3.0, 6.04, 16.867], [0.781, 5.111, 16.828], [-0.29, 1.364, 16.863], [2.12, 2.768, 17.016], [-0.554, 7.448, 17.002], [-1.641, 3.702, 17.002], [-4.885, 6.508, 18.738], [-1.098, 5.576, 18.718], [2.671, 4.644, 18.722], [-2.449, 7.911, 18.718], [-3.535, 4.165, 18.708], [0.246, 3.246, 18.712], [-2.992, 6.036, 20.407], [0.786, 5.115, 20.41], [-0.295, 1.371, 20.411], [2.144, 2.776, 20.577], [-0.573, 7.446, 20.59], [-1.638, 3.705, 20.579], [-3.005, 6.046, 23.074], [0.777, 5.109, 23.071], [-0.283, 1.373, 23.103], [2.137, 2.776, 23.241], [-0.58, 7.45, 23.288], [-1.635, 3.709, 23.279]]}}], "run_times": ["structure search with the learned potential PET-MAD (135 atoms): 516 s on 16 vCPUs (AMD EPYC).", "r²SCAN relaxation in our DFT code (135 atoms): 134 s on 16 vCPUs (AMD EPYC).", "r²SCAN single point in our DFT code (135 atoms): 2,412 s on 16 vCPUs (Intel Xeon)."]}